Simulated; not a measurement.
{"formula": "Y4RuZn3", "space_group": "Pmmm", "property": "optical response and colour of a metal", "method": {"name": "r²SCAN", "program": "dft", "known_error": "In our tests on 21 metals, its reflectance near 633 nm missed the measured one by 4 percentage points in the median, but by 19 to 28 in copper, TiN and AuAl₂, and in an earlier test by 38 in VN."}, "notes": ["The spectrum is that of independent particles, without local fields or spin–orbit coupling. The free electrons' damping isn't calculated, but taken as 0.1 eV. The transitions between bands are smeared by 0.1 eV, and their lifetimes, which would smooth peaks and dips, are left out.", "A reflectance is a flat surface's at normal incidence, and the colour is that of its mirror reflection in daylight. They and ε are means over polarisations. The film is free-standing and has that mean ε, and the sunlight is AM1.5G. The sphere is far smaller than the wavelength, and a value for a range is a mean over photon energy. The dip is the lowest clear local minimum from 390 to 750 nm, and its place is only rough.", "The lowest plasmon is taken as the first energy at which ε₁ rises through zero with an ε₂ under 2, or under 5 if that zero is sharp. The strongest peak of energy loss can lie far higher. Over 8 eV ε₁ often grazes zero, so the plasmon can be many eV wide, and another zero could have counted. Its energy hasn't been tested against measurement."], "structure": {"cell": {"a": 3.509, "b": 4.999, "c": 9.944}, "sites": [["Y", "1a", 0, 0, 0], ["Y", "1c", 0, 0, 0.5], ["Y", "2r", 0, 0.5, 0.2345], ["Ru", "1f", 0.5, 0.5, 0], ["Zn", "1h", 0.5, 0.5, 0.5], ["Zn", "2s", 0.5, 0, 0.2512]], "relaxed_in": "r²SCAN", "starting_structure": "a guess, made by putting other elements into another crystal's structure, and relaxing or resizing it with learned potentials"}, "values": {"unscreened_plasma_energy_of_free_electrons_eV": 3.91, "least_unscreened_plasma_energy_over_polarisations_eV": 3.21, "polarisation_of_plasmon_and_onset": "along a", "lowest_plasmon_eV": 12.5, "interband_onset_eV": null, "reflectance_percent": {"450 nm": 49, "550 nm": 50, "633 nm": 47, "650 nm": 46}, "permittivity_at_633_nm": {"ε1": 4.9, "ε2": 17}, "dip_in_reflectance": {"wavelength_nm": 740, "reflectance_percent": 43}, "interband_ε2": {"0.5 eV": 61, "0.75 eV": 31, "1 eV": 19, "1.25 eV": 15, "1.5 eV": 12, "2 eV": 17, "3 eV": 12, "5 eV": 6.8}, "colour_CIELAB": {"L*": 76, "a*": -2, "b*": 1, "C*": 3}, "sunlight_absorbed_by_an_opaque_piece_percent": 45, "daylight_through_a_10_nm_film_percent": 26, "width_of_hyperbolic_range_eV": 0.0, "absorption_of_a_small_sphere_in_water_um2_per_um3": {"400 to 700 nm": 16, "700 to 1350 nm": 8.6}, "mean_interband_ε2_from_800_to_2500_nm": 24}, "ground_state": {"method": "r²SCAN", "program": "dft", "energy_above_hull_meV_per_atom": 10, "magnetic_order": "none"}, "notes_on_the_results": {"notes": ["The free electrons' plasma energy is 3.91 eV (4.4 along a, 4.0 along b and 3.2 along c). The plasmon is given for light polarised along a, where the crystal conducts best. That polarisation's ε₁ first rises through zero at 1.56 eV, but with an ε₂ of 12 that is too damped to count as a plasmon. The lowest zero that is sharp, or has little loss, is the plasmon at 12.50 eV.", "Up to 8 eV, the mean ε₂ of the transitions between bands has a local peak of 18 at 2.2 eV. For light polarised along a, the ε₂ of the transitions between bands is already over 1 at 0.3 eV, the lowest energy that is looked at, so no onset is given. A clear window, in which it stays under 1 just above the plasmon, is looked for only where the plasmon lies under 5 eV.", "At 633 nm, depending on the polarisation, it reflects 44% along a, 47% along b and 50% along c, a contrast of 6 points.", "Between 0.5 and 5 eV, a small sphere of it in water absorbs with its most prominent peak at 1.51 eV, where its cross-section for each volume is 12 μm² per μm³ and ε is −1.3 + 11i for the polarisation that absorbs most. By 5 eV that cross-section has risen further, to 79. The sphere's plasmon needs ε₁ near −3.5 and a small ε₂.", "From 2.40 eV to 3.29 eV, ε₁ is negative for one polarisation and positive for another, and that is the widest of several such stretches. But to count as hyperbolic it has to be larger in size than ε₂ in both, and no such range is 0.05 eV wide. Within that stretch it comes nearest at 3.11 eV, where ε is 1.1 + 12i along a, −0.99 + 11i along b and −0.18 + 12i along c."]}, "run_times": {"this_property": ["r²SCAN single point with independent-particle optics (8 atoms, 324 k-points, 162-point k-mesh for the optics, 124 bands, k·p interpolation between the k-points): 77 s on 4 vCPUs (AMD EPYC)."]}}